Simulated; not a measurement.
{"formula": "C17H13F4NOS", "space_group": "P-1", "property": "electric field gradients and quadrupole couplings", "method": {"name": "r²SCAN+rVV10", "program": "dft", "known_error": "In our tests on 74 crystals, 83 quadrupole couplings of various elements lay typically 10% from the measured ones, and within 25% four times in five, though small ones can be far off."}, "notes": ["The gradients are for atoms at rest. Vzz is the tensor's principal value of largest size. A coupling is the size of eQVzz/h, for the isotope's tabulated quadrupole moment Q (Stone, IAEA, INDC(NDS)-0833, 2021). A site's number counts its element's sites in the structure's order.", "Our tests had no ²H, and no ¹⁴N in a molecule. Where water or a CH₃, NH₃ or NH₄ group turns, a measured coupling is an average, and can be far smaller.", "The remaining notes are on the crystal's structure and ground state.", "In a crystal of molecules, the gap in r²SCAN+rVV10 was typically 35 to 45% narrower than by G₀W₀ in our tests."], "caution": "Some of these results are doubtful; see the notes after them.", "structure": {"cell": {"a": 6.134, "b": 9.685, "c": 12.724, "alpha": 82.56, "beta": 80.97, "gamma": 72.19}, "sites": [["C", "2i", 0.0278, 0.0827, 0.313], ["C", "2i", 0.0354, 0.8777, 0.2186], ["C", "2i", 0.0663, 0.0283, 0.7017], ["C", "2i", 0.0824, 0.8125, 0.6039], ["C", "2i", 0.2067, 0.7809, 0.9893], ["C", "2i", 0.196, 0.4271, 0.1003], ["C", "2i", 0.2102, 0.4804, 0.1943], ["C", "2i", 0.2267, 0.0937, 0.2473], ["C", "2i", 0.236, 0.889, 0.1537], ["C", "2i", 0.2504, 0.3295, 0.5707], ["C", "2i", 0.3287, 0.9978, 0.1701], ["C", "2i", 0.3747, 0.6311, 0.823], ["C", "2i", 0.3771, 0.1964, 0.6365], ["C", "2i", 0.3898, 0.6858, 0.9161], ["C", "2i", 0.3984, 0.3451, 0.0457], ["C", "2i", 0.4229, 0.4529, 0.2317], ["C", "2i", 0.432, 0.278, 0.9448], ["H", "2i", -0.0001, 0.2739, 0.3879], ["H", "2i", 0.0382, 0.2052, 0.796], ["H", "2i", 0.0669, 0.8671, 0.5232], ["H", "2i", 0.0308, 0.4488, 0.0716], ["H", "2i", 0.0681, 0.7331, 0.024], ["H", "2i", 0.0543, 0.5438, 0.2386], ["H", "2i", 0.1287, 0.8876, 0.9486], ["H", "2i", 0.2105, 0.6524, 0.7931], ["H", "2i", 0.2664, 0.7628, 0.6098], ["H", "2i", 0.3046, 0.1771, 0.2564], ["H", "2i", 0.3447, 0.2172, 0.7208], ["H", "2i", 0.4305, 0.4972, 0.3045], ["H", "2i", 0.4382, 0.8219, 0.3886], ["O", "2i", 0.2883, 0.2872, 0.8849], ["N", "2i", 0.3371, 0.7964, 0.0719], ["S", "2i", 0.3178, 0.0326, 0.6139], ["F", "2i", 0.0195, 0.3557, 0.5875], ["F", "2i", 0.2952, 0.4494, 0.5946], ["F", "2i", 0.3139, 0.3199, 0.4652], ["F", "2i", 0.478, 0.9887, 0.8909]], "relaxed_in": "r²SCAN+rVV10", "starting_structure": "a measured one from the Crystallography Open Database"}, "values": {"sites": {"C1": {"Vzz_1e21_V_per_m2": 2.29, "asymmetry": 0.17}, "C2": {"Vzz_1e21_V_per_m2": 2.04, "asymmetry": 0.31}, "C3": {"Vzz_1e21_V_per_m2": -2.27, "asymmetry": 0.06}, "C4": {"Vzz_1e21_V_per_m2": 0.85, "asymmetry": 0.5}, "C5": {"Vzz_1e21_V_per_m2": 3.2, "asymmetry": 0.24}, "C6": {"Vzz_1e21_V_per_m2": 3.12, "asymmetry": 0.09}, "C7": {"Vzz_1e21_V_per_m2": 2.92, "asymmetry": 0.05}, "C8": {"Vzz_1e21_V_per_m2": 2.28, "asymmetry": 0.12}, "C9": {"Vzz_1e21_V_per_m2": -2.17, "asymmetry": 0.48}, "C10": {"Vzz_1e21_V_per_m2": -4.23, "asymmetry": 0.02}, "C11": {"Vzz_1e21_V_per_m2": 4.15, "asymmetry": 0.9}, "C12": {"Vzz_1e21_V_per_m2": 2.7, "asymmetry": 0.08}, "C13": {"Vzz_1e21_V_per_m2": 2.21, "asymmetry": 0.84}, "C14": {"Vzz_1e21_V_per_m2": 2.94, "asymmetry": 0.47}, "C15": {"Vzz_1e21_V_per_m2": 2.25, "asymmetry": 0.5}, "C16": {"Vzz_1e21_V_per_m2": 3.29, "asymmetry": 0.03}, "C17": {"Vzz_1e21_V_per_m2": 3.04, "asymmetry": 0.75}, "H1": {"Vzz_1e21_V_per_m2": 2.82, "asymmetry": 0.04, "isotope": "2H", "quadrupole_coupling_size_MHz": 0.195, "highest_NQR_line_MHz": 0.148}, "H2": {"Vzz_1e21_V_per_m2": 2.84, "asymmetry": 0.11, "isotope": "2H", "quadrupole_coupling_size_MHz": 0.196, "highest_NQR_line_MHz": 0.153}, "H3": {"Vzz_1e21_V_per_m2": 2.75, "asymmetry": 0.04, "isotope": "2H", "quadrupole_coupling_size_MHz": 0.19, "highest_NQR_line_MHz": 0.144}, "H4": {"Vzz_1e21_V_per_m2": 2.9, "asymmetry": 0.04, "isotope": "2H", "quadrupole_coupling_size_MHz": 0.2, "highest_NQR_line_MHz": 0.152}, "H5": {"Vzz_1e21_V_per_m2": 2.54, "asymmetry": 0.07, "isotope": "2H", "quadrupole_coupling_size_MHz": 0.176, "highest_NQR_line_MHz": 0.135}, "H6": {"Vzz_1e21_V_per_m2": 2.94, "asymmetry": 0.05, "isotope": "2H", "quadrupole_coupling_size_MHz": 0.203, "highest_NQR_line_MHz": 0.155}, "H7": {"Vzz_1e21_V_per_m2": 2.65, "asymmetry": 0.07, "isotope": "2H", "quadrupole_coupling_size_MHz": 0.183, "highest_NQR_line_MHz": 0.14}, "H8": {"Vzz_1e21_V_per_m2": 2.88, "asymmetry": 0.06, "isotope": "2H", "quadrupole_coupling_size_MHz": 0.199, "highest_NQR_line_MHz": 0.152}, "H9": {"Vzz_1e21_V_per_m2": 2.74, "asymmetry": 0.03, "isotope": "2H", "quadrupole_coupling_size_MHz": 0.19, "highest_NQR_line_MHz": 0.143}, "H10": {"Vzz_1e21_V_per_m2": 2.86, "asymmetry": 0.08, "isotope": "2H", "quadrupole_coupling_size_MHz": 0.197, "highest_NQR_line_MHz": 0.152}, "H11": {"Vzz_1e21_V_per_m2": 2.49, "asymmetry": 0.04, "isotope": "2H", "quadrupole_coupling_size_MHz": 0.172, "highest_NQR_line_MHz": 0.13}, "H12": {"Vzz_1e21_V_per_m2": 2.89, "asymmetry": 0.05, "isotope": "2H", "quadrupole_coupling_size_MHz": 0.199, "highest_NQR_line_MHz": 0.152}, "H13": {"Vzz_1e21_V_per_m2": 2.7, "asymmetry": 0.05, "isotope": "2H", "quadrupole_coupling_size_MHz": 0.187, "highest_NQR_line_MHz": 0.142}, "O": {"Vzz_1e21_V_per_m2": -13.6, "asymmetry": 0.4, "isotope": "17O", "quadrupole_coupling_size_MHz": 8.42, "highest_NQR_line_MHz": 2.45}, "N": {"Vzz_1e21_V_per_m2": -9.23, "asymmetry": 0.14, "Vzz_axis": "at 87° to its shortest bond (to C)", "isotope": "14N", "quadrupole_coupling_size_MHz": 4.56, "highest_NQR_line_MHz": 3.58}, "S": {"Vzz_1e21_V_per_m2": -24.8, "asymmetry": 0.78, "isotope": "33S", "quadrupole_coupling_size_MHz": 41.6, "highest_NQR_line_MHz": 22.8}, "F1": {"Vzz_1e21_V_per_m2": 27.2, "asymmetry": 0.04}, "F2": {"Vzz_1e21_V_per_m2": 27.1, "asymmetry": 0.04}, "F3": {"Vzz_1e21_V_per_m2": 27.2, "asymmetry": 0.04}, "F4": {"Vzz_1e21_V_per_m2": 27.9, "asymmetry": 0.17}}}, "ground_state": {"method": "r²SCAN+rVV10", "program": "dft", "energy_above_hull_meV_per_atom": 238, "magnetic_order": "none"}, "notes_on_the_results": {"notes": ["By Löwdin's projections, N's p orbital along the axis of Vzz holds 1.59 electrons, and the two across it 1.17 each on average. These counts move charge from anions to cations, so they compare only between sites with like neighbours, and to about 0.03 electron. In our tests such counts followed large changes of a gradient, but not always those of about 10%.", "Where the asymmetry is near 1, Vzz's sign and axis say little.", "The remaining notes are on the crystal's structure and ground state.", "Its volume ends 6% smaller than in the measured structure from which it began. The calculation leaves out thermal and zero-point expansion."]}, "run_times": {"this_property": ["r²SCAN+rVV10 single point with electric field gradients (74 atoms, 72 k-points): 51 s on 16 vCPUs (Intel Xeon).", "r²SCAN+rVV10 single point (74 atoms, 72 k-points): 2.8 min on 16 vCPUs (Intel Xeon).", "Together these used 58 vCPU-minutes."]}}